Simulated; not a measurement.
{"material": "amorphous Er₀.₆La₀.₄O₁.₅ on 4H-SiC", "family": "amorphous insulators on GaN and silicon carbide", "design": {"channel": "4H-SiC", "host": "Er", "guest": "La", "share": 0.4, "nitrogen": 0}, "what": "one periodic stack of amorphous Er₀.₆La₀.₄O₁.₅ and 4H-SiC(0001), with two interfaces", "formula": "Er22La14C120H24O66Si120", "method": "Quenched from the melt with the learned potential PET-MAD, and partly relaxed in r²SCAN (our DFT code) with the channel's inner planes held. The barriers use this stack's line-up, HSE06 edges for the channel, and dielectric-dependent PBE0 edges for the vibrating glass. The channel is two mirrored halves, whose backs are capped with hydrogen and face each other across a gap.", "check_against_measurements": {"summary": "Barriers for holes were compared with 18 photoemission values from three groups, mostly of simple oxides on GaN. A change of insulator within one group's values was 0.63 eV off, against 1.03 eV for predicting no change, but among the metal oxides alone it was hardly better than predicting no change. Barriers for electrons failed the same check (1.6 eV off, no better than no change), and oxynitrides, the interface's own dipole and the other properties are unchecked.", "properties": {"barrier for holes": {"bar": "missed, with an error in a change of 0.63 eV, where 0.5 was allowed and predicting no change gives 1.03", "least_change_taken_as_resolved": "0.65 eV"}}, "failed": {"barrier for electrons": "an error in a change of 1.63 eV, against a bar of 0.50 and 1.60 for predicting no change"}}, "known_limit": "Against 12 measured cases on GaN and SiC, ten of this method's conduction edges were within about 0.8 eV, as often high as low. MgO's was about 3 eV too low, and that of an oxide of Al and Ti 1.5 eV too high. So a change in the barrier for electrons between insulators was no better than predicting none. Where our DFT code holds a lanthanide's 4f shell in the core, it uses pslibrary's PAW files with an added f projector. That projector was set by agreement with VASP, so a repeat in VASP isn't wholly independent.", "caveats": ["The learned potential treated Er as Y. DFT has Er with its 4f shell in the core, so the edges leave out any 4f levels.", "By our own rule, a cell is partly crystallised if its cations' strongest Bragg peak is over half a perfect crystal's. Glassy ones have 0.15 to 0.4 of it, and some lie between.", "The hybrid's gaps of these glasses can miss those of real films by about 2 eV either way. Silica's is 9.9 eV against a measured 8.9 (Afanas'ev and Stesmans, 2000), and MgO's barriers on GaN are 2.3 eV for holes and 0.1 for electrons, against a measured 1.2 and 2.8 (Supardan and colleagues, 2019)."], "quench_ps": 13.8, "partly_crystallised": false, "strongest_bragg_peak_of_the_cations": 0.398, "barriers_ev": {"electrons": 0.556, "holes": 1.754}, "r2scan_gap_at_one_k_point_ev": 1.427, "largest_force_left_ev_angstrom": 0.087, "structure_from_learned_potential": {"lattice_angstrom": [[9.228, 5.328, 0.0], [-9.228, 5.328, 0.0], [0.0, 0.0, 47.26]], "sites_fractional": [["Si", 0.0031, 0.504, 0.5804], ["Si", 0.17, 0.8383, 0.58], ["Si", 0.002, 0.002, 0.5797], ["Si", 0.1684, 0.3367, 0.5821], ["Si", 0.3336, 0.6687, 0.5804], ["Si", 0.3364, 0.1675, 0.5811], ["Si", 0.5023, 0.501, 0.5811], ["Si", 0.6665, 0.8329, 0.5766], ["Si", 0.5043, 0.9992, 0.5805], ["Si", 0.6667, 0.3306, 0.5801], ["Si", 0.838, 0.6722, 0.5812], ["Si", 0.8356, 0.1689, 0.5802], ["C", 0.1684, 0.67, 0.5665], ["C", 0.338, 0.0028, 0.5667], ["C", 0.1694, 0.1698, 0.5676], ["C", 0.3352, 0.5011, 0.5675], ["C", 0.5, 0.8328, 0.5659], ["C", 0.5014, 0.3345, 0.567], ["C", 0.6688, 0.666, 0.5666], ["C", 0.8352, 0.002, 0.5662], ["C", 0.6691, 0.1667, 0.5664], ["C", 0.834, 0.502, 0.5675], ["C", 0.0018, 0.836, 0.5664], ["C", 0.0025, 0.3357, 0.5671], ["Si", 0.1668, 0.6671, 0.5268], ["Si", 0.3342, 0.0007, 0.527], ["Si", 0.1674, 0.1676, 0.5273], ["Si", 0.3333, 0.4997, 0.5273], ["Si", 0.4997, 0.8331, 0.5263], ["Si", 0.4999, 0.3334, 0.527], ["Si", 0.6669, 0.6662, 0.5266], ["Si", 0.8334, 0.0002, 0.5263], ["Si", 0.667, 0.1669, 0.5267], ["Si", 0.8334, 0.5004, 0.5272], ["Si", 0.0002, 0.8335, 0.5267], ["Si", 0.0007, 0.3339, 0.5271], ["C", 0.1667, 0.5, 0.5134], ["C", 0.3333, 0.8333, 0.5134], ["C", 0.1667, 1.0, 0.5134], ["C", 0.3333, 0.3333, 0.5134], ["C", 0.5, 0.6667, 0.5134], ["C", 0.5, 0.1667, 0.5134], ["C", 0.6667, 0.5, 0.5134], ["C", 0.8333, 0.8333, 0.5134], ["C", 0.6667, 1.0, 0.5134], ["C", 0.8333, 0.3333, 0.5134], ["C", 0.0, 0.6667, 0.5134], ["C", 0.0, 0.1667, 0.5134], ["Si", 0.1667, 0.5, 0.4733], ["Si", 0.3333, 0.8333, 0.4733], ["Si", 0.1667, 1.0, 0.4733], ["Si", 0.3333, 0.3333, 0.4733], ["Si", 0.5, 0.6667, 0.4733], ["Si", 0.5, 0.1667, 0.4733], ["Si", 0.6667, 0.5, 0.4733], ["Si", 0.8333, 0.8333, 0.4733], ["Si", 0.6667, 1.0, 0.4733], ["Si", 0.8333, 0.3333, 0.4733], ["Si", 0.0, 0.6667, 0.4733], ["Si", 0.0, 0.1667, 0.4733], ["C", 0.1667, 0.6667, 0.46], ["C", 0.3333, 0.0, 0.46], ["C", 0.1667, 0.1667, 0.46], ["C", 0.3333, 0.5, 0.46], ["C", 0.5, 0.8333, 0.46], ["C", 0.5, 0.3333, 0.46], ["C", 0.6667, 0.6667, 0.46], ["C", 0.8333, 0.0, 0.46], ["C", 0.6667, 0.1667, 0.46], ["C", 0.8333, 0.5, 0.46], ["C", 0.0, 0.8333, 0.46], ["C", 0.0, 0.3333, 0.46], ["Si", 0.1667, 0.6667, 0.42], ["Si", 0.3333, 0.0, 0.42], ["Si", 0.1667, 0.1667, 0.42], ["Si", 0.3333, 0.5, 0.42], ["Si", 0.5, 0.8333, 0.42], ["Si", 0.5, 0.3333, 0.42], ["Si", 0.6667, 0.6667, 0.42], ["Si", 0.8333, 0.0, 0.42], ["Si", 0.6667, 0.1667, 0.42], ["Si", 0.8333, 0.5, 0.42], ["Si", 0.0, 0.8333, 0.42], ["Si", 0.0, 0.3333, 0.42], ["C", 1.0, 0.5, 0.4068], ["C", 0.1667, 0.8333, 0.4068], ["C", 0.0, 0.0, 0.4068], ["C", 0.1667, 0.3333, 0.4068], ["C", 0.3333, 0.6667, 0.4068], ["C", 0.3333, 0.1667, 0.4068], ["C", 0.5, 0.5, 0.4068], ["C", 0.6667, 0.8333, 0.4068], ["C", 0.5, 1.0, 0.4068], ["C", 0.6667, 0.3333, 0.4068], ["C", 0.8333, 0.6667, 0.4068], ["C", 0.8333, 0.1667, 0.4068], ["Si", 1.0, 0.5, 0.3668], ["Si", 0.1667, 0.8333, 0.3668], ["Si", 0.0, 0.0, 0.3668], ["Si", 0.1667, 0.3333, 0.3668], ["Si", 0.3333, 0.6667, 0.3668], ["Si", 0.3333, 0.1667, 0.3668], ["Si", 0.5, 0.5, 0.3668], ["Si", 0.6667, 0.8333, 0.3668], ["Si", 0.5, 1.0, 0.3668], ["Si", 0.6667, 0.3333, 0.3668], ["Si", 0.8333, 0.6667, 0.3668], ["Si", 0.8333, 0.1667, 0.3668], ["C", 0.1667, 0.6667, 0.3534], ["C", 0.3333, 0.0, 0.3534], ["C", 0.1667, 0.1667, 0.3534], ["C", 0.3333, 0.5, 0.3534], ["C", 0.5, 0.8333, 0.3534], ["C", 0.5, 0.3333, 0.3534], ["C", 0.6667, 0.6667, 0.3534], ["C", 0.8333, 0.0, 0.3534], ["C", 0.6667, 0.1667, 0.3534], ["C", 0.8333, 0.5, 0.3534], ["C", 0.0, 0.8333, 0.3534], ["C", 0.0, 0.3333, 0.3534], ["H", 0.1667, 0.6667, 0.3308], ["H", 0.3333, 0.0, 0.3308], ["H", 0.1667, 0.1667, 0.3308], ["H", 0.3333, 0.5, 0.3308], ["H", 0.5, 0.8333, 0.3308], ["H", 0.5, 0.3333, 0.3308], ["H", 0.6667, 0.6667, 0.3308], ["H", 0.8333, 0.0, 0.3308], ["H", 0.6667, 0.1667, 0.3308], ["H", 0.8333, 0.5, 0.3308], ["H", 0.0, 0.8333, 0.3308], ["H", 0.0, 0.3333, 0.3308], ["Si", 0.0015, 0.5066, 0.9987], ["Si", 0.1677, 0.8354, 0.9994], ["Si", 0.0021, 0.0014, 0.9984], ["Si", 0.1643, 0.3337, 0.9976], ["Si", 0.3409, 0.669, 0.9961], ["Si", 0.3342, 0.1653, 0.9985], ["Si", 0.4957, 0.4929, 0.0004], ["Si", 0.6711, 0.847, 0.0005], ["Si", 0.5028, 0.0053, 0.999], ["Si", 0.6692, 0.3351, 0.0037], ["Si", 0.8336, 0.6711, 0.0009], ["Si", 0.8369, 0.1735, 0.9998], ["C", 0.172, 0.6691, 0.0118], ["C", 0.3351, 0.0018, 0.013], ["C", 0.169, 0.1689, 0.0121], ["C", 0.3325, 0.4999, 0.0121], ["C", 0.5005, 0.8375, 0.0127], ["C", 0.4988, 0.3307, 0.0142], ["C", 0.6633, 0.6695, 0.0124], ["C", 0.8389, 0.0069, 0.0136], ["C", 0.6684, 0.1675, 0.0142], ["C", 0.8354, 0.5047, 0.014], ["C", 0.0011, 0.8353, 0.0136], ["C", 0.0021, 0.3394, 0.0128], ["Si", 0.1682, 0.6669, 0.0522], ["Si", 0.3335, 0.0003, 0.0528], ["Si", 0.1671, 0.1671, 0.0523], ["Si", 0.3326, 0.5001, 0.0524], ["Si", 0.4992, 0.8336, 0.0527], ["Si", 0.4994, 0.3324, 0.0537], ["Si", 0.6657, 0.6674, 0.0529], ["Si", 0.8348, 0.0014, 0.0531], ["Si", 0.6668, 0.1665, 0.0537], ["Si", 0.834, 0.5006, 0.0537], ["Si", 0.0005, 0.834, 0.0531], ["Si", 0.0009, 0.3346, 0.0527], ["C", 0.1667, 0.5, 0.0665], ["C", 0.3333, 0.8333, 0.0665], ["C", 0.1667, 1.0, 0.0665], ["C", 0.3333, 0.3333, 0.0665], ["C", 0.5, 0.6667, 0.0665], ["C", 0.5, 0.1667, 0.0665], ["C", 0.6667, 0.5, 0.0665], ["C", 0.8333, 0.8333, 0.0665], ["C", 0.6667, 1.0, 0.0665], ["C", 0.8333, 0.3333, 0.0665], ["C", 0.0, 0.6667, 0.0665], ["C", 0.0, 0.1667, 0.0665], ["Si", 0.1667, 0.5, 0.1066], ["Si", 0.3333, 0.8333, 0.1066], ["Si", 0.1667, 1.0, 0.1066], ["Si", 0.3333, 0.3333, 0.1066], ["Si", 0.5, 0.6667, 0.1066], ["Si", 0.5, 0.1667, 0.1066], ["Si", 0.6667, 0.5, 0.1066], ["Si", 0.8333, 0.8333, 0.1066], ["Si", 0.6667, 1.0, 0.1066], ["Si", 0.8333, 0.3333, 0.1066], ["Si", 0.0, 0.6667, 0.1066], ["Si", 0.0, 0.1667, 0.1066], ["C", 0.1667, 0.6667, 0.1199], ["C", 0.3333, 0.0, 0.1199], ["C", 0.1667, 0.1667, 0.1199], ["C", 0.3333, 0.5, 0.1199], ["C", 0.5, 0.8333, 0.1199], ["C", 0.5, 0.3333, 0.1199], ["C", 0.6667, 0.6667, 0.1199], ["C", 0.8333, 0.0, 0.1199], ["C", 0.6667, 0.1667, 0.1199], ["C", 0.8333, 0.5, 0.1199], ["C", 0.0, 0.8333, 0.1199], ["C", 0.0, 0.3333, 0.1199], ["Si", 0.1667, 0.6667, 0.1598], ["Si", 0.3333, 0.0, 0.1598], ["Si", 0.1667, 0.1667, 0.1598], ["Si", 0.3333, 0.5, 0.1598], ["Si", 0.5, 0.8333, 0.1598], ["Si", 0.5, 0.3333, 0.1598], ["Si", 0.6667, 0.6667, 0.1598], ["Si", 0.8333, 0.0, 0.1598], ["Si", 0.6667, 0.1667, 0.1598], ["Si", 0.8333, 0.5, 0.1598], ["Si", 0.0, 0.8333, 0.1598], ["Si", 0.0, 0.3333, 0.1598], ["C", 1.0, 0.5, 0.173], ["C", 0.1667, 0.8333, 0.173], ["C", 0.0, 0.0, 0.173], ["C", 0.1667, 0.3333, 0.173], ["C", 0.3333, 0.6667, 0.173], ["C", 0.3333, 0.1667, 0.173], ["C", 0.5, 0.5, 0.173], ["C", 0.6667, 0.8333, 0.173], ["C", 0.5, 1.0, 0.173], ["C", 0.6667, 0.3333, 0.173], ["C", 0.8333, 0.6667, 0.173], ["C", 0.8333, 0.1667, 0.173], ["Si", 1.0, 0.5, 0.2131], ["Si", 0.1667, 0.8333, 0.2131], ["Si", 0.0, 0.0, 0.2131], ["Si", 0.1667, 0.3333, 0.2131], ["Si", 0.3333, 0.6667, 0.2131], ["Si", 0.3333, 0.1667, 0.2131], ["Si", 0.5, 0.5, 0.2131], ["Si", 0.6667, 0.8333, 0.2131], ["Si", 0.5, 1.0, 0.2131], ["Si", 0.6667, 0.3333, 0.2131], ["Si", 0.8333, 0.6667, 0.2131], ["Si", 0.8333, 0.1667, 0.2131], ["C", 0.1667, 0.6667, 0.2264], ["C", 0.3333, 0.0, 0.2264], ["C", 0.1667, 0.1667, 0.2264], ["C", 0.3333, 0.5, 0.2264], ["C", 0.5, 0.8333, 0.2264], ["C", 0.5, 0.3333, 0.2264], ["C", 0.6667, 0.6667, 0.2264], ["C", 0.8333, 0.0, 0.2264], ["C", 0.6667, 0.1667, 0.2264], ["C", 0.8333, 0.5, 0.2264], ["C", 0.0, 0.8333, 0.2264], ["C", 0.0, 0.3333, 0.2264], ["H", 0.1667, 0.6667, 0.2491], ["H", 0.3333, 0.0, 0.2491], ["H", 0.1667, 0.1667, 0.2491], ["H", 0.3333, 0.5, 0.2491], ["H", 0.5, 0.8333, 0.2491], ["H", 0.5, 0.3333, 0.2491], ["H", 0.6667, 0.6667, 0.2491], ["H", 0.8333, 0.0, 0.2491], ["H", 0.6667, 0.1667, 0.2491], ["H", 0.8333, 0.5, 0.2491], ["H", 0.0, 0.8333, 0.2491], ["H", 0.0, 0.3333, 0.2491], ["Er", 0.2076, 0.1292, 0.7708], ["O", 0.8373, 0.6801, 0.6158], ["O", 0.5826, 0.7273, 0.9067], ["La", 0.9833, 0.7084, 0.9286], ["O", 0.7241, 0.2623, 0.9172], ["O", 0.9726, 0.3485, 0.7228], ["La", 0.5873, 0.1872, 0.8761], ["Er", 0.1784, 0.565, 0.7156], ["O", 0.3724, 0.5919, 0.8107], ["Er", 0.9816, 0.338, 0.6454], ["O", 0.6674, 0.4394, 0.845], ["O", 0.4104, 0.3079, 0.7882], ["O", 0.4973, 0.4685, 0.9662], ["O", 0.3217, 0.6969, 0.8639], ["O", 0.6232, 0.6423, 0.7748], ["O", 0.1715, 0.5728, 0.7632], ["O", 0.6607, 0.7273, 0.8391], ["O", 0.5727, 0.8839, 0.7863], ["O", 0.5149, 0.2548, 0.7277], ["O", 0.7736, 0.9041, 0.7266], ["Er", 0.6925, 0.0275, 0.9325], ["O", 0.5339, 0.3309, 0.6702], ["O", 0.655, 0.3164, 0.6146], ["O", 0.366, 0.6705, 0.9619], ["O", 0.2119, 0.1379, 0.726], ["Er", 0.5221, 0.0606, 0.7896], ["La", 0.0992, 0.7056, 0.6513], ["Er", 0.3365, 0.9764, 0.9334], ["O", 0.3547, 0.5035, 0.7259], ["Er", 0.7935, 0.888, 0.7719], ["O", 0.1066, 0.7415, 0.7088], ["La", 0.1976, 0.836, 0.868], ["O", 0.5148, 0.0207, 0.9645], ["O", 0.557, 0.0563, 0.6882], ["Er", 0.3878, 0.3383, 0.7049], ["O", 0.5016, 0.9692, 0.9034], ["Er", 0.9005, 0.5431, 0.8355], ["O", 0.7086, 0.2354, 0.7697], ["Er", 0.3522, 0.6701, 0.9129], ["O", 0.692, 0.5355, 0.9181], ["O", 0.9766, 0.8566, 0.758], ["Er", 0.5792, 0.3292, 0.941], ["O", 0.3353, 0.6731, 0.6145], ["Er", 0.6368, 0.6698, 0.9465], ["O", 0.852, 0.1326, 0.6723], ["Er", 0.417, 0.6518, 0.7649], ["La", 0.9953, 0.1431, 0.711], ["O", 0.8255, 0.6714, 0.9668], ["O", 0.8294, 0.1831, 0.966], ["O", 0.8625, 0.4561, 0.6644], ["O", 0.4334, 0.1959, 0.9077], ["Er", 0.1594, 0.0887, 0.6478], ["Er", 0.9152, 0.7738, 0.7138], ["La", 0.3375, 0.9871, 0.7157], ["Er", 0.3613, 0.5435, 0.6445], ["O", 0.9657, 0.6509, 0.8775], ["O", 0.4178, 0.4534, 0.859], ["Er", 0.5874, 0.8728, 0.7008], ["La", 0.9567, 0.3442, 0.7788], ["O", 0.9888, 0.5176, 0.9647], ["O", 0.168, 0.842, 0.9654], ["O", 0.3087, 0.9883, 0.7697], ["O", 0.338, 0.1638, 0.6157], ["O", 0.5675, 0.736, 0.6652], ["O", 0.7623, 0.5472, 0.7187], ["O", 0.0038, 0.9975, 0.9644], ["La", 0.2046, 0.4526, 0.8531], ["O", 0.8404, 0.1632, 0.6145], ["O", 0.1499, 0.3267, 0.9635], ["O", 0.2009, 0.2748, 0.6747], ["O", 0.9562, 0.9199, 0.6749], ["O", 0.6815, 0.8697, 0.9662], ["O", 0.0069, 0.5087, 0.6146], ["La", 0.9803, 0.3602, 0.9298], ["O", 0.9939, 0.0029, 0.6141], ["La", 0.1018, 0.7427, 0.7769], ["O", 0.8801, 0.5313, 0.7868], ["Er", 0.4867, 0.1207, 0.6454], ["O", 0.9148, 0.1292, 0.9137], ["O", 0.5156, 0.9931, 0.6143], ["La", 0.7808, 0.9334, 0.6406], ["O", 0.4006, 0.7932, 0.727], ["O", 0.1909, 0.4453, 0.9017], ["O", 0.1679, 0.8476, 0.6139], ["Er", 0.6334, 0.5918, 0.8772], ["Er", 0.5076, 0.8015, 0.8341], ["O", 0.2083, 0.7498, 0.9146], ["La", 0.7355, 0.311, 0.7032], ["O", 0.9905, 0.1282, 0.7715], ["Er", 0.6941, 0.4904, 0.642], ["O", 0.0957, 0.7587, 0.8238], ["O", 0.5119, 0.5073, 0.6158], ["O", 0.9819, 0.3936, 0.8289], ["O", 0.1696, 0.345, 0.6169], ["O", 0.178, 0.5452, 0.6677], ["Er", 0.5193, 0.4983, 0.8174], ["O", 0.1345, 0.9491, 0.9081], ["La", 0.1346, 0.148, 0.9283], ["La", 0.6566, 0.4397, 0.7618], ["O", 0.2777, 0.9943, 0.6677], ["O", 0.3477, 0.1664, 0.9638], ["O", 0.5016, 0.0177, 0.8349]]}, "structure_after_r2scan": {"lattice_angstrom": [[9.228, 5.328, 0.0], [-9.228, 5.328, 0.0], [0.0, 0.0, 47.26]], "sites_fractional": [["Si", 0.0011, 0.5008, 0.5803], ["Si", 0.1675, 0.8354, 0.5806], ["Si", 0.0006, 0.9984, 0.5802], ["Si", 0.1663, 0.3342, 0.5821], ["Si", 0.3305, 0.6648, 0.5807], ["Si", 0.334, 0.1638, 0.5817], ["Si", 0.4987, 0.4966, 0.5813], ["Si", 0.6643, 0.8303, 0.5711], ["Si", 0.5033, 0.9988, 0.5807], ["Si", 0.6642, 0.3278, 0.5802], ["Si", 0.8372, 0.668, 0.5816], ["Si", 0.8334, 0.1681, 0.5803], ["C", 0.1669, 0.6678, 0.5668], ["C", 0.3361, 0.9998, 0.5671], ["C", 0.1672, 0.1669, 0.5681], ["C", 0.3336, 0.499, 0.5676], ["C", 0.4974, 0.8306, 0.5662], ["C", 0.4989, 0.3317, 0.5673], ["C", 0.6671, 0.6638, 0.5672], ["C", 0.8329, 0.9993, 0.5667], ["C", 0.6674, 0.1649, 0.5664], ["C", 0.832, 0.4988, 0.5676], ["C", 0.9998, 0.8331, 0.5667], ["C", 0.0008, 0.3331, 0.567], ["Si", 0.1664, 0.6666, 0.5271], ["Si", 0.334, 0.0005, 0.5272], ["Si", 0.1675, 0.1669, 0.5275], ["Si", 0.3325, 0.4988, 0.5274], ["Si", 0.4984, 0.8328, 0.5257], ["Si", 0.4989, 0.3324, 0.5272], ["Si", 0.6667, 0.6651, 0.526], ["Si", 0.8339, 0.0006, 0.5258], ["Si", 0.6668, 0.1671, 0.5268], ["Si", 0.8335, 0.4999, 0.5273], ["Si", 0.0004, 0.833, 0.527], ["Si", 0.0003, 0.3337, 0.5271], ["C", 0.1667, 0.5, 0.5134], ["C", 0.3333, 0.8333, 0.5134], ["C", 0.1667, 1.0, 0.5134], ["C", 0.3333, 0.3333, 0.5134], ["C", 0.5, 0.6667, 0.5134], ["C", 0.5, 0.1667, 0.5134], ["C", 0.6667, 0.5, 0.5134], ["C", 0.8333, 0.8333, 0.5134], ["C", 0.6667, 1.0, 0.5134], ["C", 0.8333, 0.3333, 0.5134], ["C", 0.0, 0.6667, 0.5134], ["C", 0.0, 0.1667, 0.5134], ["Si", 0.1667, 0.5, 0.4733], ["Si", 0.3333, 0.8333, 0.4733], ["Si", 0.1667, 1.0, 0.4733], ["Si", 0.3333, 0.3333, 0.4733], ["Si", 0.5, 0.6667, 0.4733], ["Si", 0.5, 0.1667, 0.4733], ["Si", 0.6667, 0.5, 0.4733], ["Si", 0.8333, 0.8333, 0.4733], ["Si", 0.6667, 1.0, 0.4733], ["Si", 0.8333, 0.3333, 0.4733], ["Si", 0.0, 0.6667, 0.4733], ["Si", 0.0, 0.1667, 0.4733], ["C", 0.1667, 0.6667, 0.46], ["C", 0.3333, 0.0, 0.46], ["C", 0.1667, 0.1667, 0.46], ["C", 0.3333, 0.5, 0.46], ["C", 0.5, 0.8333, 0.46], ["C", 0.5, 0.3333, 0.46], ["C", 0.6667, 0.6667, 0.46], ["C", 0.8333, 0.0, 0.46], ["C", 0.6667, 0.1667, 0.46], ["C", 0.8333, 0.5, 0.46], ["C", 0.0, 0.8333, 0.46], ["C", 0.0, 0.3333, 0.46], ["Si", 0.1667, 0.6667, 0.42], ["Si", 0.3333, 0.0, 0.42], ["Si", 0.1667, 0.1667, 0.42], ["Si", 0.3333, 0.5, 0.42], ["Si", 0.5, 0.8333, 0.42], ["Si", 0.5, 0.3333, 0.42], ["Si", 0.6667, 0.6667, 0.42], ["Si", 0.8333, 0.0, 0.42], ["Si", 0.6667, 0.1667, 0.42], ["Si", 0.8333, 0.5, 0.42], ["Si", 0.0, 0.8333, 0.42], ["Si", 0.0, 0.3333, 0.42], ["C", 1.0, 0.5, 0.4068], ["C", 0.1667, 0.8333, 0.4068], ["C", 0.0, 0.0, 0.4068], ["C", 0.1667, 0.3333, 0.4068], ["C", 0.3333, 0.6667, 0.4068], ["C", 0.3333, 0.1667, 0.4068], ["C", 0.5, 0.5, 0.4068], ["C", 0.6667, 0.8333, 0.4068], ["C", 0.5, 1.0, 0.4068], ["C", 0.6667, 0.3333, 0.4068], ["C", 0.8333, 0.6667, 0.4068], ["C", 0.8333, 0.1667, 0.4068], ["Si", 1.0, 0.5, 0.3668], ["Si", 0.1667, 0.8333, 0.3668], ["Si", 0.0, 0.0, 0.3668], ["Si", 0.1667, 0.3333, 0.3668], ["Si", 0.3333, 0.6667, 0.3668], ["Si", 0.3333, 0.1667, 0.3668], ["Si", 0.5, 0.5, 0.3668], ["Si", 0.6667, 0.8333, 0.3668], ["Si", 0.5, 1.0, 0.3668], ["Si", 0.6667, 0.3333, 0.3668], ["Si", 0.8333, 0.6667, 0.3668], ["Si", 0.8333, 0.1667, 0.3668], ["C", 0.1667, 0.6667, 0.3534], ["C", 0.3333, 0.0, 0.3534], ["C", 0.1667, 0.1667, 0.3534], ["C", 0.3333, 0.5, 0.3534], ["C", 0.5, 0.8333, 0.3534], ["C", 0.5, 0.3333, 0.3534], ["C", 0.6667, 0.6667, 0.3534], ["C", 0.8333, 0.0, 0.3534], ["C", 0.6667, 0.1667, 0.3534], ["C", 0.8333, 0.5, 0.3534], ["C", 0.0, 0.8333, 0.3534], ["C", 0.0, 0.3333, 0.3534], ["H", 0.1667, 0.6667, 0.3308], ["H", 0.3333, 0.0, 0.3308], ["H", 0.1667, 0.1667, 0.3308], ["H", 0.3333, 0.5, 0.3308], ["H", 0.5, 0.8333, 0.3308], ["H", 0.5, 0.3333, 0.3308], ["H", 0.6667, 0.6667, 0.3308], ["H", 0.8333, 0.0, 0.3308], ["H", 0.6667, 0.1667, 0.3308], ["H", 0.8333, 0.5, 0.3308], ["H", 0.0, 0.8333, 0.3308], ["H", 0.0, 0.3333, 0.3308], ["Si", 0.001, 0.5034, 0.9987], ["Si", 0.166, 0.8324, 0.9993], ["Si", 0.0005, 0.9989, 0.9985], ["Si", 0.163, 0.331, 0.9975], ["Si", 0.3388, 0.6665, 0.9959], ["Si", 0.3307, 0.1609, 0.9982], ["Si", 0.4962, 0.4926, 0.0001], ["Si", 0.669, 0.8427, 0.9997], ["Si", 0.4993, 0.002, 0.9991], ["Si", 0.6687, 0.3337, 0.0093], ["Si", 0.8325, 0.6709, 0.0005], ["Si", 0.8364, 0.1709, 0.0002], ["C", 0.1702, 0.6667, 0.0116], ["C", 0.3329, 0.9991, 0.0129], ["C", 0.1678, 0.1669, 0.012], ["C", 0.332, 0.4977, 0.0116], ["C", 0.4996, 0.8356, 0.0122], ["C", 0.4979, 0.3284, 0.0137], ["C", 0.6628, 0.6677, 0.0124], ["C", 0.8364, 0.0037, 0.0132], ["C", 0.6668, 0.1657, 0.0141], ["C", 0.8344, 0.5034, 0.0137], ["C", 0.0, 0.8331, 0.0134], ["C", 0.0011, 0.3371, 0.0128], ["Si", 0.1683, 0.6663, 0.0521], ["Si", 0.3325, 0.9991, 0.0528], ["Si", 0.1666, 0.1662, 0.0522], ["Si", 0.3326, 0.5001, 0.0521], ["Si", 0.4988, 0.833, 0.0524], ["Si", 0.4984, 0.3319, 0.0543], ["Si", 0.6655, 0.6678, 0.0528], ["Si", 0.8346, 0.0008, 0.0529], ["Si", 0.6664, 0.1654, 0.0543], ["Si", 0.8347, 0.5014, 0.0542], ["Si", 0.0002, 0.8339, 0.053], ["Si", 0.0013, 0.3342, 0.0526], ["C", 0.1667, 0.5, 0.0665], ["C", 0.3333, 0.8333, 0.0665], ["C", 0.1667, 1.0, 0.0665], ["C", 0.3333, 0.3333, 0.0665], ["C", 0.5, 0.6667, 0.0665], ["C", 0.5, 0.1667, 0.0665], ["C", 0.6667, 0.5, 0.0665], ["C", 0.8333, 0.8333, 0.0665], ["C", 0.6667, 1.0, 0.0665], ["C", 0.8333, 0.3333, 0.0665], ["C", 0.0, 0.6667, 0.0665], ["C", 0.0, 0.1667, 0.0665], ["Si", 0.1667, 0.5, 0.1066], ["Si", 0.3333, 0.8333, 0.1066], ["Si", 0.1667, 1.0, 0.1066], ["Si", 0.3333, 0.3333, 0.1066], ["Si", 0.5, 0.6667, 0.1066], ["Si", 0.5, 0.1667, 0.1066], ["Si", 0.6667, 0.5, 0.1066], ["Si", 0.8333, 0.8333, 0.1066], ["Si", 0.6667, 1.0, 0.1066], ["Si", 0.8333, 0.3333, 0.1066], ["Si", 0.0, 0.6667, 0.1066], ["Si", 0.0, 0.1667, 0.1066], ["C", 0.1667, 0.6667, 0.1199], ["C", 0.3333, 0.0, 0.1199], ["C", 0.1667, 0.1667, 0.1199], ["C", 0.3333, 0.5, 0.1199], ["C", 0.5, 0.8333, 0.1199], ["C", 0.5, 0.3333, 0.1199], ["C", 0.6667, 0.6667, 0.1199], ["C", 0.8333, 0.0, 0.1199], ["C", 0.6667, 0.1667, 0.1199], ["C", 0.8333, 0.5, 0.1199], ["C", 0.0, 0.8333, 0.1199], ["C", 0.0, 0.3333, 0.1199], ["Si", 0.1667, 0.6667, 0.1598], ["Si", 0.3333, 0.0, 0.1598], ["Si", 0.1667, 0.1667, 0.1598], ["Si", 0.3333, 0.5, 0.1598], ["Si", 0.5, 0.8333, 0.1598], ["Si", 0.5, 0.3333, 0.1598], ["Si", 0.6667, 0.6667, 0.1598], ["Si", 0.8333, 0.0, 0.1598], ["Si", 0.6667, 0.1667, 0.1598], ["Si", 0.8333, 0.5, 0.1598], ["Si", 0.0, 0.8333, 0.1598], ["Si", 0.0, 0.3333, 0.1598], ["C", 1.0, 0.5, 0.173], ["C", 0.1667, 0.8333, 0.173], ["C", 0.0, 0.0, 0.173], ["C", 0.1667, 0.3333, 0.173], ["C", 0.3333, 0.6667, 0.173], ["C", 0.3333, 0.1667, 0.173], ["C", 0.5, 0.5, 0.173], ["C", 0.6667, 0.8333, 0.173], ["C", 0.5, 1.0, 0.173], ["C", 0.6667, 0.3333, 0.173], ["C", 0.8333, 0.6667, 0.173], ["C", 0.8333, 0.1667, 0.173], ["Si", 1.0, 0.5, 0.2131], ["Si", 0.1667, 0.8333, 0.2131], ["Si", 0.0, 0.0, 0.2131], ["Si", 0.1667, 0.3333, 0.2131], ["Si", 0.3333, 0.6667, 0.2131], ["Si", 0.3333, 0.1667, 0.2131], ["Si", 0.5, 0.5, 0.2131], ["Si", 0.6667, 0.8333, 0.2131], ["Si", 0.5, 1.0, 0.2131], ["Si", 0.6667, 0.3333, 0.2131], ["Si", 0.8333, 0.6667, 0.2131], ["Si", 0.8333, 0.1667, 0.2131], ["C", 0.1667, 0.6667, 0.2264], ["C", 0.3333, 0.0, 0.2264], ["C", 0.1667, 0.1667, 0.2264], ["C", 0.3333, 0.5, 0.2264], ["C", 0.5, 0.8333, 0.2264], ["C", 0.5, 0.3333, 0.2264], ["C", 0.6667, 0.6667, 0.2264], ["C", 0.8333, 0.0, 0.2264], ["C", 0.6667, 0.1667, 0.2264], ["C", 0.8333, 0.5, 0.2264], ["C", 0.0, 0.8333, 0.2264], ["C", 0.0, 0.3333, 0.2264], ["H", 0.1667, 0.6667, 0.2491], ["H", 0.3333, 0.0, 0.2491], ["H", 0.1667, 0.1667, 0.2491], ["H", 0.3333, 0.5, 0.2491], ["H", 0.5, 0.8333, 0.2491], ["H", 0.5, 0.3333, 0.2491], ["H", 0.6667, 0.6667, 0.2491], ["H", 0.8333, 0.0, 0.2491], ["H", 0.6667, 0.1667, 0.2491], ["H", 0.8333, 0.5, 0.2491], ["H", 0.0, 0.8333, 0.2491], ["H", 0.0, 0.3333, 0.2491], ["Er", 0.1996, 0.1083, 0.7704], ["O", 0.8303, 0.6683, 0.6161], ["O", 0.5625, 0.6902, 0.9057], ["La", 0.9818, 0.6979, 0.9287], ["O", 0.7138, 0.2462, 0.9182], ["O", 0.9667, 0.3313, 0.7227], ["La", 0.58, 0.1647, 0.8756], ["Er", 0.171, 0.5445, 0.7159], ["O", 0.3632, 0.5712, 0.8107], ["Er", 0.9814, 0.3329, 0.6445], ["O", 0.6547, 0.4159, 0.8453], ["O", 0.3934, 0.2924, 0.7863], ["O", 0.502, 0.4643, 0.966], ["O", 0.3234, 0.6867, 0.864], ["O", 0.6114, 0.6193, 0.7747], ["O", 0.163, 0.5504, 0.7631], ["O", 0.6346, 0.6866, 0.8411], ["O", 0.5602, 0.8547, 0.7855], ["O", 0.5078, 0.2333, 0.7266], ["O", 0.7604, 0.8822, 0.725], ["Er", 0.6883, 0.0237, 0.9342], ["O", 0.5309, 0.3167, 0.67], ["O", 0.65, 0.3105, 0.6147], ["O", 0.3604, 0.6672, 0.9616], ["O", 0.2085, 0.1212, 0.7263], ["Er", 0.511, 0.0278, 0.7893], ["La", 0.0959, 0.6923, 0.6512], ["Er", 0.3314, 0.9649, 0.9333], ["O", 0.3443, 0.4817, 0.725], ["Er", 0.7816, 0.863, 0.7693], ["O", 0.098, 0.722, 0.7086], ["La", 0.1879, 0.8125, 0.8673], ["O", 0.5129, 0.0234, 0.9645], ["O", 0.5514, 0.0314, 0.6873], ["Er", 0.3797, 0.3174, 0.7045], ["O", 0.4967, 0.9527, 0.9051], ["Er", 0.8872, 0.5183, 0.8356], ["O", 0.6942, 0.2063, 0.7711], ["Er", 0.3481, 0.6599, 0.9134], ["O", 0.6835, 0.5163, 0.9177], ["O", 0.9599, 0.828, 0.756], ["Er", 0.5703, 0.3125, 0.9397], ["O", 0.3346, 0.6702, 0.6149], ["Er", 0.6358, 0.6585, 0.945], ["O", 0.8606, 0.1314, 0.6712], ["Er", 0.4059, 0.6262, 0.7649], ["La", 0.9918, 0.1254, 0.7109], ["O", 0.8239, 0.6679, 0.9663], ["O", 0.8233, 0.1793, 0.9665], ["O", 0.8576, 0.4473, 0.6633], ["O", 0.4305, 0.1868, 0.9074], ["Er", 0.1523, 0.0665, 0.6478], ["Er", 0.9072, 0.7507, 0.7131], ["La", 0.3319, 0.9683, 0.7157], ["Er", 0.3571, 0.5362, 0.6437], ["O", 0.9709, 0.6128, 0.8777], ["O", 0.3894, 0.4083, 0.8572], ["Er", 0.5711, 0.8455, 0.7007], ["La", 0.9432, 0.318, 0.7789], ["O", 0.9831, 0.5109, 0.9646], ["O", 0.1672, 0.8377, 0.9652], ["O", 0.2978, 0.9671, 0.7704], ["O", 0.3335, 0.1553, 0.6164], ["O", 0.5582, 0.7226, 0.6641], ["O", 0.7575, 0.5276, 0.7192], ["O", 0.0021, 0.9928, 0.9645], ["La", 0.1926, 0.4409, 0.8532], ["O", 0.8391, 0.1606, 0.6145], ["O", 0.1459, 0.3204, 0.9633], ["O", 0.199, 0.249, 0.6748], ["O", 0.951, 0.9059, 0.6747], ["O", 0.6758, 0.8574, 0.965], ["O", 0.0055, 0.5026, 0.6146], ["La", 0.9756, 0.3517, 0.9298], ["O", 0.987, 0.9973, 0.6146], ["La", 0.0861, 0.7169, 0.7766], ["O", 0.8669, 0.5048, 0.7874], ["Er", 0.4794, 0.111, 0.6455], ["O", 0.9061, 0.118, 0.9149], ["O", 0.5168, 0.9902, 0.6145], ["La", 0.779, 0.9339, 0.6424], ["O", 0.3894, 0.7679, 0.7272], ["O", 0.1892, 0.4375, 0.9025], ["O", 0.1618, 0.8437, 0.6146], ["Er", 0.5967, 0.5457, 0.8774], ["Er", 0.4999, 0.7758, 0.8333], ["O", 0.2076, 0.7428, 0.915], ["La", 0.7315, 0.2967, 0.702], ["O", 0.9797, 0.0995, 0.7708], ["Er", 0.6873, 0.4795, 0.6419], ["O", 0.0745, 0.7336, 0.8237], ["O", 0.509, 0.502, 0.616], ["O", 0.9695, 0.3724, 0.8287], ["O", 0.1679, 0.3453, 0.617], ["O", 0.1741, 0.5293, 0.6679], ["Er", 0.5015, 0.4716, 0.8174], ["O", 0.1305, 0.9371, 0.9076], ["La", 0.1292, 0.1375, 0.9284], ["La", 0.6444, 0.4158, 0.7621], ["O", 0.2747, 0.9806, 0.6677], ["O", 0.346, 0.162, 0.9635], ["O", 0.5006, 0.9945, 0.8342]]}, "definitions": "The barrier for holes is the channel's valence edge less the insulator's, and that for electrons is the insulator's conduction edge less the channel's. By our own rule, the glass's valence edge passes over one filled level for every 20 anions, which in oxides usually puts it 0.2 to 0.7 eV under the highest, and with nitrogen can put it further. Its conduction edge passes over up to as many empty levels that are spread over fewer than ten atoms.", "run_times": ["r²SCAN and HSE06 on the channel's crystal in our DFT code (8 atoms): 8 s on 16 vCPUs (Intel Xeon).", "melt, quench and vibrations of the glass with PET-MAD, 6 runs (95 atoms): 1,516 to 1,742 s each on 4 vCPUs (AMD EPYC).", "r²SCAN relaxation of the glass in our DFT code, 6 runs (95 atoms): 236 to 958 s each on 16 vCPUs (Intel Xeon).", "levels of the glass in our DFT code, once with HSE06 and twice with dielectric-dependent PBE0, 6 runs (95 atoms): 348 to 632 s each on 16 vCPUs (Intel Xeon).", "melt and quench of the insulator on the channel with PET-MAD, 10 runs (270 atoms): 1,039 to 1,604 s each on 16 vCPUs (AMD EPYC).", "r²SCAN relaxation of the stack in our DFT code, 10 runs (366 atoms): 341 to 584 s each on 16 vCPUs (Intel Xeon)."]}